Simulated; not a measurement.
{"formula": "Ni2Ta11Se8", "space_group": "Pnnm", "property": "electric field gradients and quadrupole couplings", "method": {"name": "r²SCAN", "program": "our DFT code", "known_error": "In our tests on 74 crystals, none a known magnet or with a U, 83 quadrupole couplings lay typically 10% from the measured ones, but small ones can be far off, and in four salts with nearly degenerate d orbitals Fe's Mössbauer splittings were mostly 1.6 to 3 times too large."}, "notes": ["The gradients are for atoms at rest. Vzz is the tensor's principal value of largest size. A coupling is the size of eQVzz/h, for the isotope's tabulated quadrupole moment Q (Stone, IAEA, INDC(NDS)-0833, 2021). A site's number counts its element's sites in the structure's order.", "Spin–orbit coupling is left out, which can move the gradients at and beside Ta. In our tests it moved some heavy elements' by next to nothing, and Bi's in Bi₂Se₃ by over half.", "The gradient at Ni is less sure than the known error says. In our repeats of gradients over 0.3 × 10²¹ V/m² that passed our other checks, our DFT code's and VASP's sizes differed by over a quarter at 17 of 48 sites of Ni and 12 of 44 of Ir, against 4% of all others.", "The gradients are those of the magnetic state, whose order, uneven filling of the orbitals or slight distortion can give a site a gradient or an asymmetry that the structure's symmetry forbids. Where it makes a site's atoms differ, the largest is given. An NQR line leaves out the hyperfine field of that order, which would split it."], "caution": "Some of these results are doubtful; see the notes after them.", "structure": {"cell": {"a": 12.049, "b": 19.534, "c": 3.44}, "sites": [["Ni", "4g", 0.0911, 0.1294, 0], ["Ta", "2a", 0, 0, 0], ["Ta", "4g", 0.0555, 0.7589, 0], ["Ta", "4g", 0.3221, 0.5515, 0], ["Ta", "4g", 0.3227, 0.1452, 0], ["Ta", "4g", 0.3474, 0.7123, 0], ["Ta", "4g", 0.4362, 0.3849, 0], ["Se", "4g", 0.1112, 0.5543, 0], ["Se", "4g", 0.2068, 0.9454, 0], ["Se", "4g", 0.2825, 0.2858, 0], ["Se", "4g", 0.4624, 0.8242, 0]], "relaxed_in": "r²SCAN", "starting_structure": "a measured one from the Crystallography Open Database"}, "values": {"sites": {"Ni": {"Vzz_1e21_V_per_m2": -2.33, "asymmetry": 0.59, "Vzz_axis": "at 50° to its shortest bond (to Ta)", "isotope": "61Ni", "quadrupole_coupling_size_MHz": 9.11, "highest_NQR_line_MHz": 4.81}, "Ta1": {"Vzz_1e21_V_per_m2": 30.8, "asymmetry": 0.46, "isotope": "181Ta", "quadrupole_coupling_size_MHz": 2359, "highest_NQR_line_MHz": 494}, "Ta2": {"Vzz_1e21_V_per_m2": -24.0, "asymmetry": 0.12, "isotope": "181Ta", "quadrupole_coupling_size_MHz": 1837, "highest_NQR_line_MHz": 393}, "Ta3": {"Vzz_1e21_V_per_m2": -20.7, "asymmetry": 0.1, "isotope": "181Ta", "quadrupole_coupling_size_MHz": 1586, "highest_NQR_line_MHz": 340}, "Ta4": {"Vzz_1e21_V_per_m2": 11.2, "asymmetry": 0.08, "isotope": "181Ta", "quadrupole_coupling_size_MHz": 857, "highest_NQR_line_MHz": 184}, "Ta5": {"Vzz_1e21_V_per_m2": -15.7, "asymmetry": 0.8, "isotope": "181Ta", "quadrupole_coupling_size_MHz": 1200, "highest_NQR_line_MHz": 239}, "Ta6": {"Vzz_1e21_V_per_m2": 6.18, "asymmetry": 0.04, "isotope": "181Ta", "quadrupole_coupling_size_MHz": 474, "highest_NQR_line_MHz": 102}, "Se1": {"Vzz_1e21_V_per_m2": 6.9, "asymmetry": 0.91}, "Se2": {"Vzz_1e21_V_per_m2": -1.51, "asymmetry": 0.21}, "Se3": {"Vzz_1e21_V_per_m2": 5.75, "asymmetry": 0.3}, "Se4": {"Vzz_1e21_V_per_m2": -3.16, "asymmetry": 0.63}}}, "ground_state": {"method": "r²SCAN", "program": "our DFT code", "energy_above_hull_meV_per_atom": 8, "magnetic_order": "ferromagnetic", "kind_of_order_is_decided_in_this_method": false}, "notes_on_the_results": {"notes": ["At Ni, a coarser mesh of k-points changes the gradient by 7%.", "By Löwdin's projections, Ni's d orbitals hold 8.66 electrons, and dxy + dx²−y² − (dxz + dyz)/2 − dz² is −0.02, with z along the axis of Vzz. These counts move charge from anions to cations, so they compare only between sites with like neighbours, and to about 0.03 electron. A positive imbalance makes Vzz more positive, but uneven p orbitals, which aren't counted, often outweigh it.", "At Ta1, Ta2, Ta3, Ta4, Ta5, Ta6, Se1, Se2, Se3 and Se4, a coarser mesh of k-points may change the gradient by up to a quarter, or by 0.04 × 10²¹ V/m² where it is small.", "Where the asymmetry is near 1, Vzz's sign and axis say little.", "The remaining notes are on the crystal's structure and ground state.", "The magnetic order is undecided, since the lowest states are too close to rank with confidence. DFT often gives a metal weak moments that the real one lacks, so this one's may not be real."]}, "run_times": {"this_property": ["Our DFT code, r²SCAN single point with electric field gradients, 2 runs (42 atoms, spin-polarised): 3.7 min (72 k-points) and 7.6 min (132 k-points) on 16 vCPUs (AMD EPYC).", "Our DFT code, r²SCAN single point (42 atoms, 120 k-points, spin-polarised): 8.2 min on 16 vCPUs (AMD EPYC).", "Together these used 5.2 vCPU-hours."]}}